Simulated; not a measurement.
{"formula": "Ti2CoNiIr2Ga2", "space_group": "P-4m2", "property": "relaxed structure and formation energy", "method": {"name": "r²SCAN", "program": "dft", "known_error": "On magnetic metals in our tests, it missed measured formation enthalpies by 0.08 eV per atom and volumes by 2% on average. Its competing phases and elements may have used any of our builds. Put on one zero, their energies agreed within 0.13 meV per atom in nine of ten, but about one magnetic run in fifty ended in another state."}, "notes": ["A learned potential took the relaxation's first steps, and DFT finished it. No distortion of lower symmetry was looked for, except any that an order of spins or orbitals brings, so the crystal may be unstable against one.", "The hull is built from a list of measured and predicted phases of these elements, in the same method. Most of those were relaxed by a learned potential and then loosely by DFT, which in a few left the potential's cell as it was.", "In our tests the cohesive energies of 22 transition metals missed by 0.4 eV per atom on average, and a compound carries its elements' errors in proportion.", "The states at the Fermi level are averaged over about 0.1 eV.", "A label such as Ir1 counts that element's sites, in the structure's order.", "Our list of phases has no other structure of this formula, so none was compared.", "r²SCAN puts the magnetic metals Cr, Fe and Co too low in energy beside many of their compounds, so one that has been made can seem unstable, most of all where that element is among its competing phases. In our tests, the formation energies of CoSb, Co₂P, Zr₂Co, HfCo₂, FeGe, FeSi and Cr₃Si lay about 0.1 to 0.2 eV per atom above measured ones, but those of Pt's alloys with Cr or Fe (CrPt₃, FePt, FePt₃ and Fe₃Pt) lay about as far below.", "r²SCAN can give a metal moments that are too large, or that the real one lacks, and can choose the wrong order."], "values": {"formation_energy_eV_per_atom": -0.707, "energy_above_hull_meV_per_atom": 0, "cohesive_energy_eV_per_atom": 5.54, "band_gap_eV": 0.0, "states_at_fermi_level_per_eV_per_atom": 0.47, "unenhanced_sommerfeld_coefficient_mJ_per_K2_per_mol_of_atoms": 1.1, "density_g_per_cm3": 11.3, "volume_Å3_per_atom": 13.54, "magnetic_order": "antiferromagnetic", "kind_of_order_is_decided_in_this_method": true, "net_moment_μB_per_formula_unit": 0.0, "dimensions_of_bonding": 3, "is_polar": false, "nearest_neighbours_Å": {"Co–Ga": 2.6, "Ir–Ga": 2.6, "Ni–Ga": 2.6, "Ti–Co": 2.6, "Ti–Ir": 2.6}, "neighbours": {"Ti": "2 Co at 2.60 Å, 4 Ir at 2.60 Å, 2 Ni at 2.60 Å and 6 Ga (5 at 3.00 and 1 at 3.01 Å)", "Co": "4 Ti at 2.60 Å, 4 Ga at 2.60 Å and 6 Ir at 3.00 Å", "Ni": "4 Ga at 2.60 Å, 4 Ti at 2.60 Å and 6 Ir at 3.00 Å", "Ir1": "4 Ti at 2.60 Å, 4 Ga at 2.60 Å, 2 Ni at 3.00 Å and 4 Co at 3.00 Å", "Ir2": "4 Ga at 2.60 Å, 4 Ti at 2.60 Å, 2 Co at 3.00 Å and 4 Ni at 3.00 Å", "Ga": "2 Co at 2.60 Å, 4 Ir at 2.60 Å, 2 Ni at 2.60 Å and 6 Ti (5 at 3.00 and 1 at 3.01 Å)"}, "lowest_mixture_of_other_formulas": [{"formula": "Ir2TiGa", "space_group": "I4/mmm", "share_of_atoms": 0.5, "formation_energy_eV_per_atom": -0.874, "structure_is_from": "OQMD"}, {"formula": "Co2TiGa", "space_group": "Fm-3m", "share_of_atoms": 0.25, "formation_energy_eV_per_atom": -0.509, "structure_is_from": "the Materials Project"}, {"formula": "Ni2TiGa", "space_group": "Fm-3m", "share_of_atoms": 0.25, "formation_energy_eV_per_atom": -0.555, "structure_is_from": "the Materials Project"}], "energy_above_that_mixture_meV_per_atom": -5}, "structure": {"cell": {"a": 4.248, "c": 6.004}, "sites": [["Ti", "2g", 0, 0.5, 0.2494], ["Co", "1a", 0, 0, 0], ["Ni", "1c", 0.5, 0.5, 0.5], ["Ir", "1b", 0.5, 0.5, 0], ["Ir", "1d", 0, 0, 0.5], ["Ga", "2g", 0, 0.5, 0.7504]], "relaxed_in": "r²SCAN", "before_relaxation": {"source": "a calculated one from the Open Quantum Materials Database", "space_group": "P-4m2", "cell": {"a": 4.268, "c": 6.039}, "sites": [["Ti", "2g", 0, 0.5, 0.2495], ["Co", "1a", 0, 0, 0], ["Ni", "1c", 0.5, 0.5, 0.5], ["Ir", "1b", 0.5, 0.5, 0], ["Ir", "1d", 0, 0, 0.5], ["Ga", "2g", 0, 0.5, 0.7499]]}}, "notes_on_the_results": {"notes": ["The formation energy is relative to ω-Ti (lower in r²SCAN than its usual form), ferromagnetic fcc Co (lower in r²SCAN than its usual form), ferromagnetic fcc Ni, fcc Ir and α-Ga.", "Its bands and formation energy have no values with spin–orbit coupling, since the further runs for that didn't find the crystal's magnetic state again. Those runs have no gap, with the coupling or without it."]}, "run_times": {"relaxation_and_ground_state": ["The learned potential PET-OMat, first guess at the structure, which DFT may not use (8 atoms): 8 s on 4 vCPUs (AMD EPYC).", "r²SCAN single point, 10 runs: from 11 s (8 atoms, 392 k-points, light settings) to 46 s (16 atoms, 200 k-points, spin-polarised, light settings) on 4 vCPUs (AMD EPYC), summing to 4.9 min.", "r²SCAN single point, 3 runs (16 atoms, spin-polarised): from 25 s (256 k-points, light settings) to 45 s (250 k-points, light settings) on 16 vCPUs (AMD EPYC), summing to 99 s.", "r²SCAN relaxation (8 atoms, 360 k-points, spin-polarised, 6 steps): 24 s on 16 vCPUs (AMD EPYC).", "r²SCAN single point with band energies (16 atoms, 384 k-points, bands at 123 k-points, spin-polarised): 60 s on 16 vCPUs (AMD EPYC).", "r²SCAN single point with density of states (16 atoms, 5×5×5 k-mesh, 10×10×10 k-mesh for the density of states, spin-polarised): 50 s on 16 vCPUs (AMD EPYC).", "r²SCAN+SOC single point with density of states (16 atoms, 5×5×5 k-mesh, 10×10×10 k-mesh for the density of states): 86 s on 16 vCPUs (AMD EPYC).", "Together these used 1.8 vCPU-hours."]}}